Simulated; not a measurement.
{"formula": "Zr2Rh5Sb", "space_group": "Pbam", "property": "optical response and colour of a metal", "method": {"name": "r²SCAN", "program": "dft", "known_error": "In our tests on 21 metals, its reflectance near 633 nm missed the measured one by 4 percentage points in the median, but by 19 to 28 in copper, TiN and AuAl₂, and in an earlier test by 38 in VN."}, "notes": ["The spectrum is that of independent particles, without local fields or spin–orbit coupling. The free electrons' damping isn't calculated, but taken as 0.1 eV. The transitions between bands are smeared by 0.1 eV, and their lifetimes, which would smooth peaks and dips, are left out.", "A reflectance is a flat surface's at normal incidence, and the colour is that of its mirror reflection in daylight. They and ε are means over polarisations. The film is free-standing and has that mean ε, and the sunlight is AM1.5G. The sphere is far smaller than the wavelength, and a value for a range is a mean over photon energy."], "caution": "Some of these results are doubtful; see the notes after them.", "structure": {"cell": {"a": 5.638, "b": 11.031, "c": 4.12}, "sites": [["Zr", "4g", 0.1765, 0.1441, 0], ["Rh", "2b", 0, 0, 0.5], ["Rh", "4g", 0.199, 0.3882, 0], ["Rh", "4h", 0.0637, 0.7467, 0.5], ["Sb", "2d", 0, 0.5, 0.5]], "relaxed_in": "r²SCAN", "starting_structure": "a guess, made by putting other elements into another crystal's structure, and relaxing or resizing it with learned potentials"}, "values": {"unscreened_plasma_energy_of_free_electrons_eV": null, "polarisation_of_plasmon_and_onset": "none, as they are those of the mean ε", "lowest_plasmon_eV": null, "interband_onset_eV": null, "reflectance_percent": {"450 nm": 54, "550 nm": 55, "633 nm": 56, "650 nm": 57}, "permittivity_at_633_nm": {"ε1": 11, "ε2": 30}, "interband_ε2": {"0.5 eV": 44, "0.75 eV": 35, "1 eV": 34, "1.25 eV": 33, "1.5 eV": 32, "2 eV": 29, "3 eV": 23, "5 eV": 12}, "colour_CIELAB": {"L*": 79, "a*": 0, "b*": 1, "C*": 1}, "sunlight_absorbed_by_an_opaque_piece_percent": 44, "daylight_through_a_10_nm_film_percent": 15, "width_of_hyperbolic_range_eV": 0.0, "absorption_of_a_small_sphere_in_water_um2_per_um3": {"400 to 700 nm": 8.7, "700 to 1350 nm": 2.8}, "mean_interband_ε2_from_800_to_2500_nm": 35}, "ground_state": {"method": "r²SCAN", "program": "dft", "energy_above_hull_meV_per_atom": 0, "magnetic_order": "none"}, "notes_on_the_results": {"notes": ["In this method it is a semimetal, whose few free carriers depend on how the Fermi level is smeared. Their plasma energy comes out about 0.8 eV (0.6 along a, 0.8 along b and 1.0 along c), which is too rough to count as a value, and the plasmon gets none either.", "Up to 8 eV, the mean ε₂ of the transitions between bands has a local peak of 45 at 0.6 eV. It is already over 1 at 0.3 eV, the lowest energy that is looked at, so no onset is given.", "At 633 nm, depending on the polarisation, it reflects 58% along a, 58% along b and 54% along c, a contrast of 4 points.", "The absorption of a small sphere of it in water has no strong, clear peak between 0.5 and 5 eV, but rises to 44 μm² per μm³ by 5 eV. The sphere's plasmon needs ε₁ near −3.5 and a small ε₂.", "From 3.46 eV to 3.81 eV, ε₁ is negative for one polarisation and positive for another. But to count as hyperbolic it has to be larger in size than ε₂ in both, and no such range is 0.05 eV wide. Within that stretch it comes nearest at 3.59 eV, where ε is 3.1 + 20i along a, 0.51 + 21i along b and −4.2 + 25i along c.", "The remaining notes are on the crystal's structure and ground state.", "The ground state's bands, in r²SCAN, touch or overlap only slightly, and that functional can close a real gap."]}, "run_times": {"this_property": ["r²SCAN single point with independent-particle optics (16 atoms, 240 k-points, 120-point k-mesh for the optics, 272 bands, k·p interpolation between the k-points): 2.7 min on 4 vCPUs (AMD EPYC)."]}}